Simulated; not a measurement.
{"formula": "SrCuSi", "space_group": "P-6m2", "property": "optical response and colour of a metal", "method": {"name": "r²SCAN", "program": "dft", "known_error": "In our tests on 21 metals, its reflectance near 633 nm missed the measured one by 4 percentage points in the median, but by 19 to 28 in copper, TiN and AuAl₂, and in an earlier test by 38 in VN."}, "notes": ["The spectrum is that of independent particles, without local fields or spin–orbit coupling. The free electrons' damping isn't calculated, but taken as 0.1 eV. The transitions between bands are smeared by 0.1 eV, and their lifetimes, which would smooth peaks and dips, are left out.", "r²SCAN puts the filled d bands of Cu too high, so any transitions from them begin too low, in a true metal by some tenths of an eV.", "The lowest plasmon is taken as the first energy at which ε₁ rises through zero with an ε₂ under 2, or under 5 if that zero is sharp. The strongest peak of energy loss can lie far higher."], "structure": {"cell": {"a": 4.082, "c": 4.694}, "sites": [["Sr", "1a", 0, 0, 0], ["Cu", "1d", "1/3", "2/3", 0.5], ["Si", "1f", "2/3", "1/3", 0.5]], "relaxed_in": "r²SCAN", "starting_structure": "a calculated one from the Alexandria database"}, "values": {"unscreened_plasma_energy_of_free_electrons_eV": 4.91, "least_unscreened_plasma_energy_over_polarisations_eV": 1.68, "polarisation_of_plasmon_and_onset": "across c", "lowest_plasmon_eV": 3.09, "interband_onset_eV": 0.43, "width_of_clear_window_above_plasmon_eV": 0.0, "reflectance_percent": {"450 nm": 59, "550 nm": 68, "633 nm": 67, "650 nm": 66}, "permittivity_at_633_nm": {"ε1": -5.7, "ε2": 7.4}, "interband_ε2": {"0.5 eV": 0.89, "0.75 eV": 1.6, "1 eV": 17, "1.25 eV": 32, "1.5 eV": 18, "2 eV": 6.9, "3 eV": 3.8, "5 eV": 5.8}, "plasmonic_quality_−ε1/ε2_at_633_nm": 0.77, "colour_CIELAB": {"L*": 86, "a*": -4, "b*": 8, "C*": 10}, "sunlight_absorbed_by_an_opaque_piece_percent": 40, "daylight_through_a_10_nm_film_percent": 39, "width_of_hyperbolic_range_eV": 0.63, "absorption_of_a_small_sphere_in_water_um2_per_um3": {"400 to 700 nm": 39, "700 to 1350 nm": 2.9}, "mean_interband_ε2_from_800_to_2500_nm": 15}, "ground_state": {"method": "r²SCAN", "program": "dft", "energy_above_hull_meV_per_atom": 36, "magnetic_order": "none"}, "notes_on_the_results": {"notes": ["A reflectance is a flat surface's at normal incidence, and the colour is that of its mirror reflection in daylight. They and ε are means over polarisations. The film is free-standing, and the sunlight is AM1.5G. The sphere is far smaller than the wavelength, and a value for a range is a mean over photon energy.", "The crystal is so anisotropic that the film is calculated from the whole tensor of ε, and not from its mean. The film's value is the daylight that passes through flat grains which are much wider than the wavelength, averaged over all their orientations, for unpolarised light that falls face on. A single crystal 10 nm thick would pass 34 to 50%, depending on its orientation. A film whose grains are far smaller than its thickness would pass 38%, by Bruggeman's effective medium. We haven't tested either model of the grains against a measured film, and grains of a size between them can give a value outside both.", "The free electrons' plasma energy is 4.91 eV (5.9 across c and 1.7 along c). The plasmon is given for light polarised across c, where the crystal conducts best. That polarisation's ε₁ first rises through zero at 0.92 eV, but with an ε₂ of 18 that is too damped to count as a plasmon. The lowest zero that is sharp, or has little loss, is the plasmon at 3.09 eV. By axis, the lowest plasmons are: 3.09 eV (a zero at 0.92 eV is too damped) across c and 7.10 eV (a zero at 0.51 eV is too damped) along c.", "Up to 8 eV, the mean ε₂ of the transitions between bands has local peaks of 32 at 1.2 eV and 7.3 at 3.6 eV. For light polarised across c, the ε₂ of the transitions between bands first reaches 1 at 0.43 eV. It is over 1 at the plasmon, so no clear window, in which it would stay under 1, opens there.", "At 633 nm, by axis, ε is −16 + 7.9i across c and 15 + 6.4i along c. Depending on the polarisation, it reflects 81% across c and 37% along c, a contrast of 44 points.", "Between 0.5 and 5 eV, a small sphere of it in water absorbs with its most prominent peak at 2.77 eV, where its cross-section for each volume is 128 μm² per μm³ and ε is −3.4 + 1.6i for the polarisation that absorbs most. The sphere's plasmon needs ε₁ near −3.5 and a small ε₂.", "From 1.58 eV to 2.21 eV the crystal is hyperbolic: ε₁ is negative for one polarisation and positive for another, and in both larger in size than ε₂. The loss matters least at 1.99 eV, where ε is −15 + 7.3i across c and 15 + 7.2i along c. Its lower end is set by the negative ε₁, and just beyond it ε is −24 + 24i across c. Its upper end is set by the positive ε₁, and just beyond it ε is 12 + 13i along c. The next widest such range is from 0.56 to 0.84 eV."]}, "run_times": {"this_property": ["r²SCAN single point with independent-particle optics (3 atoms, 1,089 k-points, 42 bands, k·p interpolation between the k-points): 33 s on 4 vCPUs (AMD EPYC)."]}}